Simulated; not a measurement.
{"formula": "Mo2As3", "space_group": "C2/m", "property": "relaxed structure and formation energy", "method": {"name": "r²SCAN", "program": "dft", "known_error": "On compounds other than oxides and halides in our tests, it missed measured formation enthalpies by 0.06 eV per atom and volumes by 1.6% on average. Its competing phases and elements may have used any of our builds. Put on one zero, their energies agreed within 0.13 meV per atom in nine of ten, but about one magnetic run in fifty ended in another state."}, "notes": ["A learned potential took the relaxation's first steps, and DFT finished it. No distortion of lower symmetry was looked for, except any that an order of spins or orbitals brings, so the crystal may be unstable against one.", "The hull is built from a list of measured and predicted phases of these elements, in the same method. Most of those were relaxed by a learned potential and then loosely by DFT, which in a few left the potential's cell as it was.", "In our tests the cohesive energies of 22 transition metals missed by 0.4 eV per atom on average, and a compound carries its elements' errors in proportion.", "The states at the Fermi level are averaged over about 0.1 eV.", "A label such as Mo1 counts that element's sites, in the structure's order.", "The formation energy is relative to bcc Mo and black As (not its usual form).", "Our list of phases has no other structure of this formula, so none was compared."], "structure": {"cell": {"a": 13.416, "b": 3.273, "c": 9.668, "beta": 124.75}, "sites": [["Mo", "4i", 0.1493, 0, 0.3657], ["Mo", "4i", 0.2517, 0, 0.128], ["As", "4i", 0.0869, 0, 0.8151], ["As", "4i", 0.3709, 0, 0.4532], ["As", "4i", 0.3953, 0, 0.8709]], "relaxed_in": "r²SCAN", "before_relaxation": {"source": "a calculated one from the Materials Project", "space_group": "C2/m", "cell": {"a": 13.398, "b": 3.277, "c": 9.662, "beta": 124.7}, "sites": [["Mo", "4i", 0.1494, 0, 0.3658], ["Mo", "4i", 0.2518, 0, 0.1284], ["As", "4i", 0.0869, 0, 0.8155], ["As", "4i", 0.3716, 0, 0.4537], ["As", "4i", 0.3953, 0, 0.8708]]}}, "values": {"formation_energy_eV_per_atom": -0.3, "energy_above_hull_meV_per_atom": 0, "cohesive_energy_eV_per_atom": 4.27, "band_gap_eV": 0.0, "states_at_fermi_level_per_eV_per_atom": 0.36, "unenhanced_sommerfeld_coefficient_mJ_per_K2_per_mol_of_atoms": 0.84, "density_g_per_cm3": 7.93, "volume_Å3_per_atom": 17.44, "magnetic_order": "none", "dimensions_of_bonding": 3, "is_polar": false, "nearest_neighbours_Å": {"As–As": 2.47, "Mo–As": 2.51}, "neighbours": {"Mo1": "6 As (2 at 2.52, 3 at 2.59 and 1 at 2.60 Å) and 5 Mo (2 at 2.95, 2 at 3.27 and 1 at 3.28 Å) [MoAs₆ octahedron, angles 78 to 109°]", "Mo2": "6 As at 2.51 to 2.59 Å and 5 Mo (2 at 2.95, 2 at 3.27 and 1 at 3.28 Å) [MoAs₆ octahedron, angles 79 to 109°]", "As1": "4 Mo (2 at 2.51, 1 at 2.53 and 1 at 2.60 Å)", "As2": "4 Mo (2 at 2.52 and 2 at 2.59 Å)", "As3": "1 As at 2.47 Å and 4 Mo (2 at 2.57 and 2 at 2.59 Å)"}, "lowest_mixture_of_other_formulas": [{"formula": "MoAs2", "space_group": "C2/m", "share_of_atoms": 0.7, "formation_energy_eV_per_atom": -0.267, "structure_is_from": "the Materials Project"}, {"formula": "Mo5As4", "space_group": "I4/m", "share_of_atoms": 0.3, "formation_energy_eV_per_atom": -0.315, "structure_is_from": "the Materials Project"}], "energy_above_that_mixture_meV_per_atom": -18}, "notes_on_the_results": {"notes": ["Through its 6 As, each Mo shares a face with 1 Mo, edges with 4 Mo, and corners with 7 Mo (Mo–As–Mo 127 to 136°).", "The relaxed crystal is itself among the listed phases, one from the Materials Project, and the Materials Project or the COD lists a sample in its space group.", "No lower state came from starting with parallel or opposed spins."]}, "run_times": {"relaxation_and_ground_state": ["r²SCAN single point, 4 runs (10 atoms): from 12 s (240 k-points, light settings) to 16 s (216 k-points, light settings) on 4 vCPUs (AMD EPYC), summing to 57 s.", "r²SCAN single point, 9 runs: from 10 s (10 atoms, 225 k-points, spin-polarised, light settings) to 36 s (20 atoms, 120 k-points, spin-polarised, light settings) on 16 vCPUs (AMD EPYC), summing to 2.5 min.", "r²SCAN relaxation (10 atoms, 240 k-points, 9 steps): 20 s on 16 vCPUs (AMD EPYC).", "r²SCAN single point with band energies (10 atoms, 288 k-points, bands at 347 k-points): 15 s on 16 vCPUs (AMD EPYC).", "Together these used 53 vCPU-minutes."]}}